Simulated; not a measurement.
{"material": "amorphous Sb₂₅Si₂₀Te₅₅", "family": "chalcogenide glasses", "design": {"Ge": 0, "As": 0, "Sb": 25, "Si": 20, "Ga": 0, "chalcogens": {"Te": 100}}, "nominal_atomic_percent": {"Sb": 25, "Si": 20, "Te": 55.0}, "method": "One small cell of this glass, which a learned potential quenched from the melt. r²SCAN-D3 in the DFT code relaxed the atoms without spin, in a cell whose volume the potential had set, and HSE06 was run on the result. A gap lies between a cell's highest filled and lowest empty levels at Γ. The gap without tail states leaves about four orbitals per hundred atoms out of each band. The formation energy is from the elements' crystals, with no correction. The quench is many orders of magnitude faster than any real melt's, and the glass has no hydrogen or pores, so a deposited film may be denser or lighter. This composition may crystallise or unmix when it is really melted. In tests r²SCAN-D3 lowered the potential's resting cells by 20 to 75 meV/atom, so the potential's structures are approximate. No glass with Sb and without Ge was compared with measurements. In such selenides this potential has given Sb four Se at 2.72 Å, where measured Ge–Ga–Sb–Se glasses have three at 2.58 Å, so this network may be its artefact.", "check_against_measurements": "None of these values has been checked against measurements.", "atoms_in_the_cell": {"Sb": 20, "Si": 16, "Te": 44}, "shows_crystalline_order": false, "formation_energy_ev_per_atom": 0.022, "r2scan_gap_ev": 0.416, "r2scan_gap_without_tail_states_ev": 1.106, "hse06_gap_ev": 0.704, "hse06_gap_without_tail_states_ev": 1.424, "relaxation": {"converged": true, "steps": 10, "energy_change_ev": -1.565, "largest_force_left_ev_per_angstrom": 0.052}, "structure_from_the_learned_potential": {"cubic_cell_side_angstrom": 14.103, "positions_angstrom": {"Sb": [[10.609, 6.113, 13.868], [2.908, 4.799, 13.28], [12.223, 9.622, 2.697], [4.869, 12.157, 2.892], [6.796, 9.718, 5.998], [0.107, 13.14, 4.193], [6.117, 7.627, 0.036], [4.193, 0.817, 2.345], [10.07, 0.745, 4.625], [7.738, 7.269, 7.291], [9.005, 7.51, 3.344], [0.164, 8.412, 0.989], [11.942, 11.465, 10.224], [8.194, 2.361, 12.88], [12.019, 6.184, 6.032], [13.533, 9.309, 7.147], [6.147, 9.77, 12.147], [10.323, 4.183, 9.974], [6.014, 5.581, 5.154], [11.788, 2.293, 8.205]], "Si": [[5.228, 1.44, 6.466], [0.852, 4.152, 8.293], [3.941, 7.7, 8.057], [3.541, 1.131, 4.873], [6.905, 13.309, 4.118], [2.334, 3.084, 5.061], [2.86, 3.911, 7.184], [8.575, 12.725, 11.162], [13.561, 11.869, 13.604], [3.767, 5.953, 6.484], [5.16, 13.31, 12.706], [0.574, 5.987, 9.748], [1.651, 12.33, 0.115], [2.695, 4.681, 3.384], [10.615, 4.167, 3.095], [13.197, 3.996, 6.777]], "Te": [[6.557, 13.399, 6.658], [0.026, 11.736, 8.452], [6.572, 5.313, 12.511], [1.178, 4.373, 1.408], [8.632, 5.05, 1.666], [10.843, 9.799, 6.291], [5.215, 1.655, 13.203], [2.226, 13.464, 6.061], [9.992, 13.21, 9.11], [11.227, 1.843, 2.286], [12.303, 6.751, 9.296], [8.875, 6.659, 11.639], [9.686, 9.013, 8.665], [6.225, 11.765, 0.343], [12.099, 12.227, 1.543], [9.162, 12.315, 3.643], [2.223, 10.378, 1.575], [5.042, 4.72, 2.509], [6.005, 7.45, 9.482], [1.419, 0.45, 1.246], [8.054, 2.424, 10.088], [8.898, 10.293, 11.878], [0.337, 5.254, 12.146], [12.356, 6.008, 3.13], [13.438, 9.54, 12.666], [0.127, 2.046, 9.545], [12.146, 13.54, 6.113], [2.878, 12.396, 12.019], [7.042, 1.492, 3.077], [6.92, 3.297, 6.604], [6.203, 13.068, 10.372], [0.449, 10.272, 4.643], [13.017, 13.549, 11.832], [6.312, 8.536, 3.474], [9.896, 4.317, 5.552], [9.326, 13.885, 13.273], [4.082, 9.809, 6.683], [3.351, 7.523, 13.691], [2.126, 6.783, 4.718], [4.035, 2.14, 8.564], [1.997, 8.093, 9.642], [11.161, 3.407, 12.569], [13.966, 2.683, 4.746], [9.724, 8.915, 1.04]]}}, "structure_relaxed_by_dft": {"cubic_cell_side_angstrom": 14.103, "positions_angstrom": {"Sb": [[10.713, 5.736, 13.884], [2.925, 5.083, 13.426], [12.06, 9.752, 2.71], [4.727, 12.451, 2.633], [7.013, 9.714, 6.144], [0.182, 12.848, 3.994], [6.075, 7.655, 0.235], [4.307, 1.179, 2.078], [10.086, 0.532, 4.611], [8.045, 7.338, 7.59], [9.03, 7.568, 3.431], [0.153, 8.634, 1.112], [11.795, 11.603, 10.347], [7.983, 2.172, 12.792], [12.164, 6.18, 6.271], [13.117, 9.3, 7.12], [5.863, 9.595, 12.19], [10.25, 4.051, 9.93], [6.205, 5.632, 5.22], [11.93, 2.216, 8.33]], "Si": [[5.247, 1.393, 6.281], [1.014, 4.125, 8.437], [4.117, 7.672, 8.059], [3.612, 1.163, 4.631], [6.922, 13.459, 3.679], [2.397, 3.068, 5.121], [3.004, 3.847, 7.257], [8.395, 12.576, 11.002], [13.538, 11.907, 13.586], [3.916, 5.911, 6.531], [5.021, 13.262, 12.433], [0.629, 6.019, 9.77], [1.584, 12.489, 0.127], [2.752, 4.742, 3.538], [10.725, 4.188, 3.341], [13.337, 3.962, 6.96]], "Te": [[6.678, 13.402, 6.267], [13.899, 11.629, 8.542], [6.338, 5.267, 12.822], [1.261, 4.412, 1.54], [8.774, 4.972, 1.824], [10.497, 9.891, 5.988], [5.061, 1.62, 12.799], [2.601, 13.138, 5.528], [9.888, 13.249, 9.066], [11.318, 1.929, 2.373], [12.328, 6.694, 9.475], [8.734, 6.502, 12.055], [9.379, 9.659, 8.603], [6.217, 11.816, 0.139], [12.021, 12.284, 1.458], [9.092, 12.246, 3.427], [2.088, 10.629, 1.778], [5.116, 4.848, 2.706], [6.04, 7.095, 9.577], [1.382, 0.625, 1.183], [7.834, 2.484, 10.022], [8.652, 10.11, 11.743], [0.393, 5.51, 12.234], [12.427, 6.022, 3.292], [13.475, 9.537, 12.705], [0.352, 2.002, 9.625], [12.223, 13.465, 5.959], [2.735, 12.369, 11.968], [7.236, 1.586, 2.639], [7.053, 3.142, 6.269], [6.026, 12.737, 10.16], [0.482, 10.094, 4.876], [12.917, 13.648, 11.9], [6.379, 8.681, 3.542], [9.993, 4.344, 5.782], [9.047, 13.702, 13.134], [4.353, 9.938, 7.033], [3.275, 7.799, 13.977], [2.153, 6.777, 4.925], [4.109, 1.917, 8.481], [1.993, 8.137, 9.355], [11.132, 3.223, 12.48], [14.062, 2.625, 4.939], [9.818, 8.88, 1.109]]}}, "run_times": ["a learned potential's quench at 0.5 K/ps in LAMMPS, 4 melts to a run, 4 runs (400 atoms): 4,942 to 5,153 s each on 4 vCPUs (AMD EPYC).", "a learned potential's quench of 6 small cells in LAMMPS (80 atoms): 178 s on 4 vCPUs (AMD EPYC).", "r²SCAN-D3 relaxation, 6 runs (80 atoms): 146 to 1,017 s each on 16 vCPUs (Intel Xeon).", "r²SCAN-D3 single point, 6 runs (80 atoms): 12 to 20 s each on 16 vCPUs (Intel Xeon).", "HSE06 single point, 6 runs (80 atoms): 39 to 72 s each on 16 vCPUs (Intel Xeon)."]}